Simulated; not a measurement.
{"formula": "Tl6TeO6", "space_group": "R-3", "property": "elastic stiffness", "method": {"name": "r²SCAN, from the stresses under strains of about 1% with the atoms relaxed, at 0 K", "program": "dft", "known_error": "In our tests of r²SCAN on semiconductors and insulators without moments, the bulk modulus was typically 6% from the measured one (167 crystals), and the shear modulus 4%, mostly too high (57)."}, "notes": ["The constants are the independent ones, in Voigt's notation, with x along a and y in the plane of a and b.", "The first three moduli are a polycrystal's, as Hill's means of Reuss's and Voigt's bounds, and they give the sound speeds and the Debye temperature. The hydrostatic bulk modulus is a single crystal's, in the limit of zero pressure. The minimum conductivity is Cahill's estimate of what vibrations alone would carry in the same solid fully disordered, at high temperature, and isn't the crystal's.", "An elastically stable crystal can still have unstable vibrations.", "The values leave out spin–orbit coupling.", "The remaining notes are on the crystal's structure and ground state.", "The gap in r²SCAN is typically 20 to 30% too narrow, by our tests."], "caution": "The crystal's structure or ground state is in some doubt; see the notes after the results.", "structure": {"cell": {"a": 9.647, "c": 9.426}, "sites": [["Tl", "18f", 0.0507, 0.2364, 0.6707], ["Te", "3a", 0, 0, 0], ["O", "18f", 0.1657, 0.1654, 0.8809]], "relaxed_in": "r²SCAN", "starting_structure": "a calculated one from the Materials Project"}, "values": {"bulk_modulus_GPa": 33.2, "shear_modulus_GPa": 11.0, "young_modulus_GPa": 29.6, "poisson_ratio": 0.35, "elastically_stable": true, "elastic_constants_GPa": {"C11": 52.5, "C12": 26.5, "C13": 23.1, "C33": 49.0, "C44": 9.7, "C14": -3.2, "C15": -3.2}, "density_g_per_cm3": 9.51, "hydrostatic_bulk_modulus_GPa": 33.1, "bulk_modulus_bounds_GPa": [33.1, 33.3], "shear_modulus_bounds_GPa": [10.0, 11.9], "universal_anisotropy_index": 0.95, "bulk_over_shear_modulus": 3.03, "young_moduli_along_x_y_z_GPa": [31.5, 31.5, 35.5], "linear_compressibilities_along_x_y_z_per_TPa": [9.24, 9.24, 11.7], "longitudinal_sound_speed_km_per_s": 2.24, "transverse_sound_speed_km_per_s": 1.07, "mean_sound_speed_km_per_s": 1.21, "debye_temperature_K": 134, "minimum_lattice_thermal_conductivity_W_per_m_K": 0.34}, "ground_state": {"method": "r²SCAN", "program": "dft", "energy_above_hull_meV_per_atom": 0, "magnetic_order": "none"}, "notes_on_the_results": {"notes": ["The remaining notes are on the crystal's structure and ground state.", "The crystal's relaxation moved far from the starting structure."]}, "run_times": {"this_property": ["r²SCAN relaxation in a fixed cell for the elastic constants, 5 runs (13 atoms, 81 k-points): from 6 s (1 step) to 21 s (4 steps) on 16 vCPUs (AMD EPYC), summing to 76 s."]}}